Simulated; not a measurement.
{"formula": "Ba3NbAs3O", "space_group": "Pnma", "property": "relaxed structure and formation energy", "method": {"name": "r²SCAN+rVV10", "program": "dft", "known_error": "On compounds with a large volume per atom in our tests, it missed measured formation enthalpies by 0.06 eV per atom and volumes by 1.7% on average. Its competing phases and elements may have used any of our builds. Put on one zero, their energies agreed within 0.13 meV per atom in nine of ten, but about one magnetic run in fifty ended in another state."}, "notes": ["A learned potential took the relaxation's first steps, and DFT finished it. No distortion of lower symmetry was looked for, except any that an order of spins or orbitals brings, so the crystal may be unstable against one.", "The hull is built from a list of measured and predicted phases of these elements, in the same method. Most of those were relaxed by a learned potential and then loosely by DFT, which in a few left the potential's cell as it was.", "In our tests the cohesive energies of 22 transition metals missed by 0.4 eV per atom on average, and a compound carries its elements' errors in proportion.", "A label such as Ba1 counts that element's sites, in the structure's order.", "The formation energy is relative to bcc Ba, bcc Nb, grey As and O₂ molecules.", "Our list of phases has no other structure of this formula, so none was compared.", "The gap in r²SCAN+rVV10 is typically 20 to 30% too narrow, by our tests."], "values": {"formation_energy_eV_per_atom": -1.691, "energy_above_hull_meV_per_atom": 0, "cohesive_energy_eV_per_atom": 4.88, "band_gap_eV": 1.3, "gap_is_direct": false, "least_direct_gap_eV": 1.34, "density_g_per_cm3": 4.89, "volume_Å3_per_atom": 31.65, "magnetic_order": "none", "dimensions_of_bonding": 3, "is_polar": false, "nearest_neighbours_Å": {"Nb–O": 1.87, "Nb–As": 2.46, "Ba–O": 2.64}, "neighbours": {"Ba1": "1 O at 2.66 Å and 5 As at 3.23 to 3.40 Å [BaOAs₅ octahedron, angles 68 to 116°]", "Ba2": "1 O at 2.64 Å and 5 As at 3.30 to 3.54 Å [BaOAs₅ octahedron, angles 68 to 112°]", "Nb": "1 O at 1.87 Å and 3 As (1 at 2.46 and 2 at 2.47 Å) [NbOAs₃, with angles of 103, 105, 110 and 122°]", "As1": "1 Nb at 2.46 Å and 5 Ba at 3.23 to 3.38 Å", "As2": "1 Nb at 2.47 Å and 5 Ba at 3.33 to 3.54 Å", "O": "1 Nb at 1.87 Å and 3 Ba (2 at 2.64 and 1 at 2.66 Å)"}, "shortest_distances_of_other_pairs_Å": {"Ba–Nb": 3.73}, "lowest_mixture_of_other_formulas": [{"formula": "Ba5As4", "space_group": "Cmce", "share_of_atoms": 0.516, "formation_energy_eV_per_atom": -1.375, "structure_is_by_analogy": true}, {"formula": "BaNbO3", "space_group": "Pm-3m", "share_of_atoms": 0.208, "formation_energy_eV_per_atom": -3.191, "structure_is_from": "the Materials Project"}, {"formula": "NbAs", "space_group": "I4_1md", "share_of_atoms": 0.167, "formation_energy_eV_per_atom": -0.818, "structure_is_from": "the Materials Project"}, {"formula": "Ba3As4", "space_group": "Fdd2", "share_of_atoms": 0.109, "formation_energy_eV_per_atom": -1.213, "structure_is_by_analogy": true}], "energy_above_that_mixture_meV_per_atom": -48}, "structure": {"cell": {"a": 6.746, "b": 11.124, "c": 13.497}, "sites": [["Ba", "4c", 0.2232, 0.25, 0.1265], ["Ba", "8d", 0.2438, 0.5461, 0.3683], ["Nb", "4c", 0.1607, 0.25, 0.5454], ["As", "4c", 0.2241, 0.25, 0.3659], ["As", "8d", 0.2361, 0.5553, 0.117], ["O", "4c", 0.3838, 0.25, 0.9463]], "relaxed_in": "r²SCAN+rVV10", "before_relaxation": {"source": "a calculated one from the Materials Project", "space_group": "Pnma", "cell": {"a": 6.82, "b": 11.255, "c": 13.677}, "sites": [["Ba", "4c", 0.2267, 0.25, 0.128], ["Ba", "8d", 0.2433, 0.5452, 0.3692], ["Nb", "4c", 0.1603, 0.25, 0.5454], ["As", "4c", 0.2271, 0.25, 0.3667], ["As", "8d", 0.2366, 0.5561, 0.1174], ["O", "4c", 0.3814, 0.25, 0.9466]]}}, "notes_on_the_results": {"notes": ["Through its 5 As and 1 O, Ba1 shares edges with 10 Ba and 1 Nb, and corners with 2 Ba (Ba–As–Ba 177°) and 4 Nb. Through its 5 As and 1 O, Ba2 shares edges with 8 Ba and 2 Nb, and corners with 6 Ba (Ba–O/As–Ba 118 to 175°) and 2 Nb. Through its 3 As and 1 O, Nb shares edges with 5 Ba, and corners with 8 Ba.", "The relaxed crystal is itself among the listed phases, one from the Materials Project, and the Materials Project or the COD lists a sample in its space group.", "No moments survive from a start with parallel spins.", "The band gap is indirect, from Γ to a point near k = (0, 0.39, 0.24). At their nearest, the two edges' k-points lie 0.24 Å⁻¹ apart. The least direct gap lies at a point near k = (0, 0.3, 0.06). Here k is in the reciprocal axes of the conventional cell."]}, "run_times": {"relaxation_and_ground_state": ["The learned potential PET-MAD, first guess at the structure, which DFT may not use (32 atoms): 10 s on 4 vCPUs (AMD EPYC).", "r²SCAN+rVV10 single point, 2 runs (32 atoms): 20 s (8 k-points, spin-polarised) and 22 s (54 k-points) on 16 vCPUs (AMD EPYC).", "r²SCAN+rVV10 relaxation (32 atoms, 8 k-points, 5 steps): 20 s on 16 vCPUs (AMD EPYC).", "r²SCAN+rVV10 single point with band energies, 4 runs (32 atoms, 8 k-points): from 23 s (bands at 28 k-points) to 34 s (bands at 35 k-points) on 16 vCPUs (AMD EPYC), summing to 1.8 min.", "Together these used 46 vCPU-minutes."]}}